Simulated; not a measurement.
{"formula": "Au4InBiSb2", "space_group": "I4/mmm", "property": "Mössbauer parameters", "of": {"nucleus": "197Au"}, "method": {"name": "r²SCAN", "program": "dft", "known_error": "Those of linear gold(I) were 11 to 38% too small, and those of square-planar gold(III) up to 1.9 mm/s off, most of all where the measured one is near zero."}, "notes": ["Spin–orbit coupling is left out, which can move the gradients at and beside Au, In, Bi and Sb. In our tests it moved some heavy elements' by next to nothing, and Bi's in Bi₂Se₃ by over half.", "The line was fitted to shifts from −1.47 to +2.45 mm/s, so one outside that range may be further off."], "caution": "Some of these results are doubtful; see the notes after them.", "structure": {"cell": {"a": 5.745, "c": 11.462}, "sites": [["Au", "4c", 0, 0.5, 0], ["Au", "4e", 0, 0, 0.2424], ["In", "2a", 0, 0, 0], ["Bi", "2b", 0, 0, 0.5], ["Sb", "4d", 0, 0.5, 0.25]], "relaxed_in": "r²SCAN", "starting_structure": "a calculated one from the Alexandria database"}, "values": {"sites": {"Au1": {"isomer_shift_mm_per_s": null, "quadrupole_splitting_mm_per_s": 1.03, "Vzz_1e21_V_per_m2": 9.66, "asymmetry": 0.18, "Vzz_axis": "at right angles to c (towards a neighbouring In)"}, "Au2": {"isomer_shift_mm_per_s": null, "quadrupole_splitting_mm_per_s": 0.83, "Vzz_1e21_V_per_m2": 7.85, "asymmetry": 0, "Vzz_axis": "along c (along its bonds to Bi and In)"}}}, "ground_state": {"method": "r²SCAN", "program": "dft", "energy_above_hull_meV_per_atom": 39, "magnetic_order": "none"}, "notes_on_the_results": {"notes": ["The parameters are for atoms at rest. Velocities are for the γ ray of 77.3 keV. The splitting has the sign of eQVzz, for the ground level's tabulated quadrupole moment Q of +547 mb (Stone, IAEA, INDC(NDS)-0833, 2021). A site's number counts its element's sites in the structure's order.", "At Au1 the isomer shift comes out as +4.39 mm/s.", "At Au1, a coarser mesh of k-points changes the quadrupole splitting by 0.08 mm/s.", "At Au2 the isomer shift comes out as +3.98 mm/s.", "By Löwdin's projections in the DFT code, Au1's d orbitals hold 9.64 electrons, and dxy + dx²−y² − (dxz + dyz)/2 − dz² is −0.02, with z along the axis of Vzz; Au2's d orbitals hold 9.63 electrons, and dxy + dx²−y² − (dxz + dyz)/2 − dz² is −0.01, with z along the axis of Vzz. These counts move charge from anions to cations, so they compare only between sites with like neighbours, and to about 0.03 electron. A positive imbalance makes Vzz more positive, but uneven p orbitals, which aren't counted, often outweigh it.", "The isomer shift is against a source in Pt, from the density at the nucleus by a straight line that is fitted to the measured shifts of 12 sites. It misses those by nearly a fifth of their range, so the shift isn't given as a value."]}, "run_times": {"this_property": ["r²SCAN single point with electric field gradients (8 atoms, 2,000 k-points): 61 s on 4 vCPUs (Intel Xeon).", "r²SCAN single point with electric field gradients on a coarser k-mesh as a check (8 atoms, 972 k-points): 32 s on 4 vCPUs (Intel Xeon).", "r²SCAN single point (8 atoms, 432 k-points): 24 s on 4 vCPUs (AMD EPYC).", "Together these used 7.8 vCPU-minutes."]}}